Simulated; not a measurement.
{"formula": "Sn3SbAs4", "space_group": "Cmmm", "property": "Mössbauer parameters", "of": {"nucleus": "121Sb"}, "method": {"name": "r²SCAN", "program": "dft", "known_error": "In our tests its isomer shifts missed 16 measured ones by 0.5 mm/s on average, and its quadrupole couplings missed 83 measured ones of various elements, three of them Sb's, by 10% in the median."}, "notes": ["The parameters are for atoms at rest. Velocities are for the γ ray of 37.13 keV. The coupling is eQVzz, for the ground level's tabulated quadrupole moment Q of −543 mb (Stone, IAEA, INDC(NDS)-0833, 2021).", "The isomer shift is against InSb, from the density at the nucleus by a straight line that is fitted to the measured shifts of 16 sites. In our tests that line put InSb itself at +0.47 mm/s, and not at zero. How well it ranks similar crystals hasn't been tested.", "Spin–orbit coupling is left out, which can move the gradients at and beside Sn and Sb. In our tests it moved some heavy elements' by next to nothing, and Bi's in Bi₂Se₃ by over half."], "caution": "Some of these results are doubtful; see the notes after them.", "structure": {"cell": {"a": 8.166, "b": 11.523, "c": 4.08}, "sites": [["Sn", "2a", 0, 0, 0], ["Sn", "4f", 0.25, 0.25, 0.5], ["Sb", "2b", 0.5, 0, 0], ["As", "4h", 0.2489, 0, 0.5], ["As", "4i", 0, 0.2498, 0]], "relaxed_in": "r²SCAN", "starting_structure": "a calculated one from the Alexandria database"}, "values": {"sites": {"Sb": {"isomer_shift_mm_per_s": -3.96, "quadrupole_coupling_mm_per_s": -0.15}}}, "ground_state": {"method": "r²SCAN", "program": "dft", "energy_above_hull_meV_per_atom": 51, "magnetic_order": "none"}, "notes_on_the_results": {"notes": ["At Sb, a coarser mesh of k-points changes the quadrupole coupling by 0.09 mm/s.", "So its gradient, in 10²¹ V/m², isn't given as a value: Vzz = +0.34 along a and η = 0.00.", "By Löwdin's projections, Sb's valence shell holds 1.80 s and 2.78 p electrons, of which the p orbital along the axis of Vzz holds 0.93 electrons, and the two across it 0.93 each on average. These counts move charge from anions to cations, so they compare only between sites with like neighbours, and to about 0.03 electron. In our tests an imbalance of under 0.2 electron followed the gradient poorly. In a few test crystals an s electron was worth about −19 mm/s of shift, and a p electron +1."]}, "run_times": {"this_property": ["r²SCAN single point with electric field gradients, 2 runs (8 atoms): 13 s (960 k-points) and 21 s (2,000 k-points) on 16 vCPUs (AMD EPYC).", "r²SCAN single point (8 atoms, 432 k-points): 26 s on 4 vCPUs (AMD EPYC).", "Together these used 11 vCPU-minutes."]}}